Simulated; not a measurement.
{"formula": "Ge(TeO3)2", "space_group": "P2_1/c", "property": "Seebeck coefficient against doping and temperature", "of": {"carriers": "electrons"}, "method": {"name": "Boltzmann equation at a constant relaxation time, on r²SCAN's bands with spin–orbit coupling", "program": "The DFT code and BoltzTraP2 26.3.1"}, "notes": ["BoltzTraP2 interpolated the bands from 273 k-points that symmetry leaves distinct, and misses further points near the edges by about 2 meV.", "Each mass is that of one parabolic band with as many electrons and the same conductivity or Seebeck coefficient.", "The values without an axis are for grains of all orientations side by side. In so low a symmetry the axes are the conductivity's principal ones, which are found anew at each doping and temperature.", "While one sign of carrier conducts, the coefficient depends on how the relaxation time changes with energy, and not on its length. The second set of values has scattering in proportion to the density of states, which in doped crystals missed measurements by more, nearly always falling short, and sometimes had the wrong sign.", "Doping only moves the Fermi level in the static crystal's bands, which is crude at 10²¹ per cm³. Phonon drag and polarons are left out, and whether the crystal can be so doped or so heated isn't calculated.", "The remaining notes are on the crystal's structure and ground state.", "The gap in r²SCAN is typically 20 to 30% too narrow, by our tests."], "caution": "Some of these results are doubtful; see the notes after them.", "structure": {"cell": {"a": 5.249, "b": 7.129, "c": 8.955, "beta": 124.51}, "sites": [["Ge", "2a", 0, 0, 0], ["Te", "4e", 0.3, 0.1565, 0.7804], ["O", "4e", 0.1867, 0.0877, 0.2383], ["O", "4e", 0.2742, 0.7076, 0.588], ["O", "4e", 0.2882, 0.1477, 0.9887]], "relaxed_in": "r²SCAN", "starting_structure": "a measured one from the Crystallography Open Database"}, "values": {"net_doping_per_cm3": [1e+18, 1e+19, 1e+20, 1e+21], "seebeck_coefficient_microvolt_per_K": {"300 K": [-689, -491, -297, -111], "600 K": [-753, -554, -356, -159], "900 K": [-783, -585, -386, -188]}, "seebeck_coefficient_with_scattering_by_density_of_states_microvolt_per_K": {"300 K": [-576, -380, -203, -92], "600 K": [-708, -510, -315, -139], "900 K": [-760, -562, -364, -175]}, "seebeck_coefficient_by_axis_microvolt_per_K": {"best conducting": {"300 K": [-700, -502, -306, -115], "600 K": [-754, -555, -357, -156], "900 K": [-778, -580, -381, -180]}, "second": {"300 K": [-666, -468, -276, -94], "600 K": [-746, -547, -350, -160], "900 K": [-788, -590, -392, -198]}, "third": {"300 K": [-652, -455, -266, -105], "600 K": [-758, -560, -364, -181], "900 K": [-814, -616, -418, -228]}}, "conductivity_over_relaxation_time_1e18_per_ohm_m_s": {"300 K": [0.015, 0.15, 1.5, 13], "600 K": [0.012, 0.12, 1.2, 11], "900 K": [0.01, 0.1, 1.0, 9.3]}, "conductivity_over_relaxation_time_by_axis_1e18_per_ohm_m_s": {"best conducting": {"300 K": [0.032, 0.32, 3.2, 30], "600 K": [0.027, 0.27, 2.7, 25], "900 K": [0.022, 0.22, 2.2, 20]}, "second": {"300 K": [0.0085, 0.085, 0.81, 6.2], "600 K": [0.006, 0.06, 0.59, 5.1], "900 K": [0.005, 0.05, 0.5, 4.6]}, "third": {"300 K": [0.0046, 0.045, 0.42, 3.1], "600 K": [0.0032, 0.032, 0.32, 2.8], "900 K": [0.003, 0.029, 0.29, 2.8]}}, "fermi_level_above_the_conduction_band_bottom_eV": {"300 K": [-0.13, -0.07, -0.01, 0.08], "600 K": [-0.33, -0.21, -0.09, 0.05], "900 K": [-0.55, -0.37, -0.19, 0.01]}, "conductivity_mass_in_electron_masses": {"300 K": [1.9, 1.9, 1.9, 2.2], "600 K": [2.3, 2.3, 2.4, 2.6], "900 K": [2.8, 2.8, 2.8, 3.0]}, "seebeck_mass_in_electron_masses": {"300 K": [4.5, 4.5, 4.6, 4.1], "600 K": [3.7, 3.7, 3.7, 3.3], "900 K": [3.1, 3.1, 3.1, 2.9]}, "highest_power_factor_over_relaxation_time_1e10_W_per_m_K2_s": {"300 K": 19, "600 K": 28, "900 K": 33}, "doping_at_that_power_factor_per_cm3": {"300 K": 5e+20, "600 K": 7e+20, "900 K": 1e+21}, "seebeck_coefficient_at_that_power_factor_microvolt_per_K": {"300 K": -172, "600 K": -185, "900 K": -188}, "gap_of_these_bands_eV": 4.39}, "ground_state": {"method": "r²SCAN", "program": "dft", "energy_above_hull_meV_per_atom": 0, "magnetic_order": "none"}, "notes_on_the_results": {"notes": ["The bands have a gap of 4.39 eV, against a gap of 4.48 eV without spin–orbit coupling.", "Within 0.3 eV of their bottom, the conduction bands have minima at the zone-boundary point k = (0.5, 0, 0) (one valley) and at a point near k = (0.19, 0, −0.03) (2 valleys, 0.03 eV higher). Here k is in the reciprocal axes of the conventional cell. Valleys with a barrier of under 15 meV between them count as one.", "The highest power factor is sought among the dopings of 10¹⁷ to 10²¹ per cm³ that give the coefficient the carriers' own sign, and leave the Fermi level within 0.5 eV of the gap. At 900 K it is still rising at one of those limits."], "on_the_method": {"known_error": "In our only tests with gaps over 1 eV in r²SCAN, on three oxides and TiCoSb, whose gaps reach 2.2 eV, it fell short of all 14 measured coefficients, typically by a third."}}, "run_times": {"this_property": ["r²SCAN+SOC single point with band energies, 4 runs (18 atoms, 36 k-points): from 16 s (bands at 21 k-points) to 52 s (bands at 122 k-points) on 16 vCPUs (AMD EPYC), summing to 2.4 min.", "BoltzTraP2, band interpolation and Boltzmann transport (18 atoms, 18 bands, 273 irreducible k-points): 6 s on 4 vCPUs (Intel Xeon).", "BoltzTraP2, band interpolation and search for valleys (18 atoms, 18 bands, 273 irreducible k-points): 3 s on 4 vCPUs (Intel Xeon).", "Together these used 39 vCPU-minutes."]}}